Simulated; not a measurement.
{"material": "amorphous SiO₂/largely crystalline HfO₂ with an oxide layer of 75% Mg and 25% La", "family": "dipole layers between amorphous silica and largely crystalline hafnia", "design": {"dopant": "La", "codopant": "Mg", "share": 75}, "added_cations_1e14_per_cm2": {"La": 1.81, "Mg": 5.44}, "method": "Learned potentials made this structure. NEP89 quenched the two films, and PET-MAD relaxed them, and then, with every mass set to 25 u, melted the middle of the stack at 5000 K, held it at 3200 K for 4.5 ps, cooled it to 1400 K in 9 ps and then to 100 K, and relaxed it. r²SCAN at 500 eV (PAW, Γ point, dipole correction) then relaxed it for up to 12 steps, towards 0.12 eV/Å. Atoms tagged 0 stayed where the potentials put them, and those tagged 2 moved as one body. The undoped stacks' and crystalline oxides' values were calculated beforehand in the DFT code, with the same PAW files. A threshold shift is the vacuum step of a blank, which is the same stack with a layer of HfO₂, less this stack's.", "check_against_measurements": "This method missed its check: for six elements, differences between mean shifts were 0.32 V off, where 0.25 was allowed and predicting no change gives 0.44. That supports a large change's direction, and not its size. The other quantities are unchecked.", "limits": "There is no silicon channel, gate metal or fixed charge, and the layer was put at the interface by hand. The potentials have no explicit long-range electrostatics. PET-MAD's energies favour large dipoles more than r²SCAN's do, so it probably exaggerates differences between layers. The slab's free faces can set its gap. The melt's height is fixed by an assumed volume for each oxide, which the added thickness mostly repeats.", "note": "This is one small glass. Its step scatters from glass to glass by 0.6 to 1.2 V, depending on the layer, so only the mean of many is a prediction. A state's shares are as the DFT code divides it among the atoms, and another division would give other shares.", "zero_of_the_shifts": "The blank only adds HfO₂ to HfO₂, which should shift nothing, yet its vacuum step lies 0.26 ± 0.05 V from that of the stack with no layer, for an unknown cause. So the zero of these shifts is unsure by about that much, and those from the blank were mostly more negative than the measured ones.", "threshold_shift_of_all_cells_V": {"mean": -0.414, "standard_error": 0.083, "cells": 127, "mean_from_the_stack_with_no_layer": -0.152}, "r2SCAN": {"vacuum_step_hafnia_less_silica_eV": -1.012, "slab_gap_eV": 3.989, "highest_filled_state_shares": {"O": 0.94, "Si": 0.04, "Hf": 0.0, "Mg": 0.02, "La": 0.0}, "lowest_empty_state_shares": {"O": 0.41, "Si": 0.0, "Hf": 0.58, "Mg": 0.01, "La": 0.0}, "threshold_shift_V": -0.765, "largest_force_left_eV_per_angstrom": 0.086, "dopants": {"La": {"effective_coordination_number": 5.87, "oxygen_bond_angstrom": 2.497, "share_of_its_oxygens_on_Si": 0.45, "share_of_its_oxygens_on_Hf": 0.73}, "Mg": {"effective_coordination_number": 4.06, "oxygen_bond_angstrom": 1.99, "share_of_its_oxygens_on_Si": 0.57, "share_of_its_oxygens_on_Hf": 0.48}}, "Si_O_Si_bridges": 40, "oxygens_on_one_Si": 16, "O_O_bonds": 0}, "structure_from_the_learned_potentials": {"cell_angstrom": [10.5, 10.5, 29.0], "elements": "O O Si O Si Si Si O O O O Si O O O O O O O Si O Si O Si O Si Si O O Si O Si O O O O O Si O O Si O Si Si O O Si O O O O Si Si O O O Si O Si O O O O O O O O Si O Si Si O O O O O Hf O O Hf Hf Hf O O Hf O O O O O Hf O O Hf Hf Hf Hf O O O O O Hf O Hf O O O Hf O O O O O O O Hf Hf Hf Hf Hf O Hf Hf O O O O O O Hf O O Hf O O O Hf O O Hf O O O O Mg La O O O Mg Mg O Mg Mg O O O O La Mg", "tags": "10101110010010010110101010010010010000111011101000000100111001110110001011212111111121122221121212111121122121122222111111212111111121111221111111111111111111111", "positions_angstrom": [[3.391, 1.328, 10.137], [4.858, 1.587, 7.739], [5.064, 6.948, 9.624], [4.294, 5.002, 6.817], [9.923, 1.351, 10.946], [2.533, 0.753, 11.471], [2.153, 9.0, 13.252], [9.667, 4.363, 6.222], [8.791, 8.791, 8.365], [0.983, 1.007, 11.104], [9.619, 6.216, 7.885], [8.195, 3.984, 6.842], [4.998, 4.036, 12.498], [8.882, 0.385, 5.27], [7.023, 5.058, 6.486], [9.879, 2.798, 10.242], [2.601, 3.229, 6.006], [2.987, 1.529, 12.812], [7.175, 2.986, 10.658], [2.325, 1.642, 6.106], [1.707, 3.465, 17.049], [7.65, 1.052, 6.116], [2.689, 9.679, 11.837], [9.894, 7.629, 8.621], [6.163, 6.148, 12.155], [5.708, 5.776, 7.074], [1.197, 8.036, 6.346], [0.769, 5.198, 9.98], [0.794, 8.129, 7.943], [0.125, 5.529, 6.791], [6.011, 7.976, 10.464], [8.999, 10.402, 8.371], [2.305, 1.253, 7.71], [7.971, 7.952, 12.682], [0.942, 1.291, 5.364], [7.701, 0.554, 7.668], [5.988, 5.991, 8.662], [3.509, 1.893, 8.616], [0.979, 9.808, 13.973], [10.461, 5.797, 12.399], [4.554, 5.592, 12.324], [0.524, 9.231, 5.493], [6.474, 7.775, 12.062], [8.108, 7.901, 14.364], [7.411, 1.682, 14.363], [8.339, 3.732, 8.439], [8.681, 2.403, 13.607], [3.242, 3.494, 8.626], [4.696, 9.592, 7.182], [5.389, 7.23, 6.412], [7.774, 2.646, 6.063], [4.857, 0.524, 6.481], [4.173, 8.086, 7.09], [9.138, 1.465, 12.35], [3.883, 7.493, 8.584], [3.593, 0.827, 5.497], [8.471, 3.569, 10.001], [5.482, 8.546, 13.033], [10.107, 5.854, 10.812], [1.544, 5.079, 7.451], [6.196, 0.616, 5.583], [1.375, 5.449, 14.604], [0.962, 8.207, 19.476], [9.902, 7.374, 10.219], [0.556, 6.672, 5.725], [9.215, 0.307, 9.917], [2.528, 4.942, 12.256], [10.387, 0.167, 5.85], [2.803, 8.039, 6.229], [2.924, 4.26, 7.221], [1.419, 5.938, 13.062], [10.269, 0.291, 7.461], [5.038, 2.679, 20.217], [8.418, 1.066, 20.964], [6.101, 4.472, 21.906], [8.145, 9.454, 14.977], [1.826, 6.218, 22.883], [5.066, 6.195, 20.454], [3.3, 9.841, 17.37], [1.811, 6.457, 19.07], [5.298, 6.048, 18.287], [5.142, 9.402, 18.035], [5.49, 9.551, 15.929], [8.573, 7.793, 20.875], [9.512, 0.97, 22.661], [8.708, 1.228, 16.821], [10.227, 10.49, 19.2], [6.1, 0.972, 21.913], [8.298, 2.719, 23.007], [3.156, 7.97, 22.844], [6.989, 6.224, 21.288], [9.996, 2.488, 14.563], [3.668, 7.607, 18.972], [1.827, 9.716, 22.886], [4.061, 8.002, 21.02], [6.99, 2.721, 21.288], [1.652, 3.129, 19.059], [8.296, 6.214, 23.003], [0.575, 4.833, 19.506], [4.265, 6.323, 16.359], [1.518, 6.246, 17.137], [7.809, 9.619, 19.387], [9.513, 4.47, 22.648], [7.154, 5.671, 19.273], [6.995, 0.465, 15.871], [3.152, 0.968, 22.834], [0.075, 2.712, 21.944], [10.452, 8.932, 17.19], [6.99, 9.722, 21.291], [8.561, 4.449, 20.929], [2.66, 6.26, 21.053], [8.295, 9.716, 23.014], [0.074, 6.217, 21.947], [0.074, 9.716, 21.956], [6.099, 7.972, 21.915], [0.787, 4.465, 23.721], [4.1, 4.45, 21.037], [3.86, 0.971, 20.899], [9.495, 8.418, 18.987], [10.322, 2.544, 16.486], [2.72, 5.022, 16.014], [5.734, 4.31, 17.347], [9.512, 7.97, 22.656], [8.993, 4.649, 18.863], [3.154, 4.472, 22.833], [9.353, 4.332, 16.837], [2.529, 1.197, 19.211], [2.76, 9.697, 21.074], [6.392, 0.59, 17.985], [9.435, 6.565, 18.261], [4.937, 7.802, 14.857], [5.083, 9.769, 20.162], [0.786, 0.97, 23.73], [8.54, 1.028, 18.869], [9.535, 7.365, 14.892], [4.157, 6.228, 13.749], [3.593, 3.512, 14.99], [1.825, 2.717, 22.881], [0.785, 7.964, 23.728], [1.132, 0.87, 16.627], [1.424, 10.093, 18.163], [3.277, 4.67, 19.032], [10.174, 2.581, 18.684], [2.611, 2.864, 21.016], [5.403, 1.826, 16.012], [10.188, 9.302, 15.3], [3.257, 0.776, 15.358], [3.322, 9.037, 14.415], [8.01, 3.869, 13.452], [6.149, 7.758, 17.856], [3.278, 3.34, 13.116], [7.002, 4.381, 11.922], [4.155, 6.026, 10.691], [2.531, 4.879, 10.247], [5.793, 2.544, 18.172], [7.531, 2.817, 19.216], [6.837, 7.049, 14.926], [8.656, 5.078, 10.691], [1.868, 7.462, 12.844], [6.042, 3.867, 15.069], [10.146, 6.213, 16.351]]}, "structure_after_r2SCAN": {"cell_angstrom": [10.5, 10.5, 29.0], "elements": "O O Si O Si Si Si O O O O Si O O O O O O O Si O Si O Si O Si Si O O Si O Si O O O O O Si O O Si O Si Si O O Si O O O O Si Si O O O Si O Si O O O O O O O O Si O Si Si O O O O O Hf O O Hf Hf Hf O O Hf O O O O O Hf O O Hf Hf Hf Hf O O O O O Hf O Hf O O O Hf O O O O O O O Hf Hf Hf Hf Hf O Hf Hf O O O O O O Hf O O Hf O O O Hf O O Hf O O O O Mg La O O O Mg Mg O Mg Mg O O O O La Mg", "tags": "10101110010010010110101010010010010000111011101000000100111001110110001011212111111121122221121212111121122121122222111111212111111121111221111111111111111111111", "positions_angstrom": [[3.411, 1.314, 10.126], [4.858, 1.587, 7.739], [5.062, 6.946, 9.616], [4.294, 5.002, 6.817], [9.962, 1.334, 10.925], [2.562, 0.694, 11.446], [2.183, 8.922, 13.175], [9.667, 4.363, 6.222], [8.791, 8.791, 8.365], [1.017, 0.976, 11.089], [9.619, 6.216, 7.885], [8.195, 3.984, 6.842], [5.03, 4.004, 12.425], [8.882, 0.385, 5.27], [7.023, 5.058, 6.486], [9.92, 2.778, 10.212], [2.601, 3.229, 6.006], [3.041, 1.445, 12.792], [7.224, 2.932, 10.655], [2.325, 1.642, 6.106], [1.798, 3.388, 16.972], [7.65, 1.052, 6.116], [2.726, 9.612, 11.765], [9.894, 7.629, 8.621], [6.178, 6.122, 12.097], [5.708, 5.776, 7.074], [1.197, 8.036, 6.346], [0.77, 5.186, 9.942], [0.794, 8.129, 7.943], [0.125, 5.529, 6.791], [6.009, 7.978, 10.44], [8.999, 10.402, 8.371], [2.305, 1.253, 7.71], [8.008, 7.901, 12.614], [0.942, 1.291, 5.364], [7.701, 0.554, 7.668], [5.988, 5.991, 8.662], [3.509, 1.893, 8.616], [0.987, 9.718, 13.856], [10.473, 5.746, 12.373], [4.581, 5.56, 12.277], [0.524, 9.231, 5.493], [6.5, 7.75, 12.022], [8.153, 7.827, 14.289], [7.494, 1.665, 14.343], [8.339, 3.732, 8.439], [8.742, 2.396, 13.57], [3.242, 3.494, 8.626], [4.696, 9.592, 7.182], [5.389, 7.23, 6.412], [7.774, 2.646, 6.063], [4.857, 0.524, 6.481], [4.173, 8.086, 7.09], [9.168, 1.448, 12.32], [3.883, 7.493, 8.584], [3.593, 0.827, 5.497], [8.505, 3.538, 9.99], [5.52, 8.512, 13.01], [10.114, 5.835, 10.79], [1.544, 5.079, 7.451], [6.196, 0.616, 5.583], [1.414, 5.391, 14.551], [1.084, 8.109, 19.378], [9.908, 7.36, 10.215], [0.556, 6.672, 5.725], [9.236, 0.298, 9.909], [2.54, 4.866, 12.21], [10.387, 0.167, 5.85], [2.803, 8.039, 6.229], [2.924, 4.26, 7.221], [1.444, 5.873, 13.007], [10.269, 0.291, 7.461], [5.157, 2.584, 20.13], [8.537, 0.969, 20.876], [6.225, 4.377, 21.817], [8.188, 9.38, 14.894], [1.95, 6.123, 22.794], [5.19, 6.103, 20.373], [3.406, 9.752, 17.331], [1.939, 6.361, 18.995], [5.423, 5.964, 18.206], [5.248, 9.313, 17.964], [5.535, 9.513, 15.846], [8.702, 7.689, 20.788], [9.635, 0.874, 22.572], [8.838, 1.109, 16.73], [10.35, 10.396, 19.139], [6.224, 0.876, 21.824], [8.421, 2.624, 22.918], [3.28, 7.875, 22.755], [7.113, 6.129, 21.199], [10.078, 2.48, 14.494], [3.798, 7.503, 18.89], [1.95, 9.62, 22.797], [4.188, 7.906, 20.939], [7.114, 2.625, 21.199], [1.765, 3.038, 18.981], [8.419, 6.118, 22.914], [0.69, 4.745, 19.425], [4.365, 6.2, 16.284], [1.617, 6.173, 17.067], [7.923, 9.517, 19.304], [9.637, 4.375, 22.559], [7.281, 5.601, 19.196], [7.084, 0.402, 15.81], [3.276, 0.872, 22.745], [0.199, 2.616, 21.855], [10.53, 8.861, 17.102], [7.114, 9.626, 21.202], [8.685, 4.354, 20.839], [2.79, 6.165, 20.97], [8.419, 9.62, 22.924], [0.198, 6.122, 21.858], [0.198, 9.62, 21.867], [6.223, 7.876, 21.826], [0.91, 4.37, 23.631], [4.224, 4.357, 20.952], [3.963, 0.878, 20.806], [9.612, 8.321, 18.901], [10.428, 2.45, 16.412], [2.783, 4.953, 15.93], [5.895, 4.234, 17.284], [9.636, 7.875, 22.567], [9.118, 4.566, 18.778], [3.278, 4.376, 22.743], [9.453, 4.231, 16.764], [2.627, 1.112, 19.122], [2.874, 9.601, 20.983], [6.524, 0.491, 17.905], [9.542, 6.478, 18.164], [4.979, 7.742, 14.821], [5.203, 9.672, 20.079], [0.91, 0.875, 23.641], [8.667, 0.935, 18.785], [9.575, 7.29, 14.822], [4.176, 6.182, 13.7], [3.659, 3.431, 14.922], [1.949, 2.621, 22.792], [0.909, 7.869, 23.639], [1.259, 0.788, 16.538], [1.519, 9.997, 18.074], [3.392, 4.573, 18.947], [10.283, 2.485, 18.602], [2.735, 2.765, 20.934], [5.493, 1.768, 15.988], [10.234, 9.223, 15.217], [3.372, 0.702, 15.308], [3.337, 8.941, 14.355], [8.055, 3.854, 13.408], [6.244, 7.672, 17.719], [3.329, 3.269, 13.049], [7.021, 4.351, 11.882], [4.153, 6.01, 10.666], [2.532, 4.855, 10.216], [5.904, 2.457, 18.098], [7.649, 2.724, 19.132], [6.875, 6.981, 14.839], [8.669, 5.052, 10.67], [1.916, 7.383, 12.745], [6.098, 3.82, 15.018], [10.235, 6.124, 16.256]]}, "run_times": ["melt and quench of 2 cells with the learned potential PET-MAD, 64 runs (161 atoms): 1,964 to 5,217 s each on 4 vCPUs (AMD EPYC, Intel Xeon).", "r²SCAN relaxation, 127 runs (161 atoms): 102 to 968 s each on 16 vCPUs (AMD EPYC, Intel Xeon).", "HSE06 single point, 4 runs (161 atoms): 380 to 702 s each on 16 vCPUs (AMD EPYC, Intel Xeon)."]}